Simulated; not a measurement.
{"formula": "BiCd4O(BO3)3", "space_group": "Cm", "property": "Pockels effect", "method": {"name": "r²SCAN perturbation theory for χ⁽²⁾, the Raman tensors, the Born charges and the vibrations at Γ, in a clamped cell at 0 K and at low optical frequency", "program": "The DFT code, with our own scripts for combining those by Veithen, Gonze and Ghosez's formula", "known_error": "In our tests of χ⁽²⁾, from which the electrons' part follows, on 17 crystals with gaps over 1.5 eV in r²SCAN, a main entry was typically 15% from the one measured with infrared light and at worst 3 times it, in NaNO₂, and small entries were far rougher."}, "notes": ["The electrons' response keeps r²SCAN's own gap, which is about 2.8 eV on its k-mesh, though a mesh can miss the band edges. The electrons' part of r doesn't rest on the vibrations, and is given for its own best directions.", "Here x lies along a, and z is normal to a and b.", "Where a cation has a lone pair, as Pb, Bi and Sn can, r²SCAN can greatly overstate the polar distortion, as it did in PbTiO₃ and Sn₂P₂S₆.", "The tests that give the known error had no compound of Bi.", "The values leave out spin–orbit coupling."], "structure": {"cell": {"a": 8.003, "b": 15.795, "c": 3.533, "beta": 99.86}, "sites": [["Bi", "2a", 0.0052, 0, -0.0053], ["Cd", "4b", 0.1482, 0.3854, 0.3417], ["Cd", "4b", 0.272, 0.1814, 0.6478], ["B", "2a", 0.3859, 0, 0.719], ["B", "4b", 0.4583, 0.3012, 0.0948], ["O", "2a", 0.213, 0, 0.5936], ["O", "2a", 0.8183, 0, 0.4242], ["O", "4b", 0.098, 0.1464, 0.0827], ["O", "4b", 0.3008, 0.3229, 0.898], ["O", "4b", 0.4785, 0.2298, 0.3165], ["O", "4b", 0.4696, 0.0763, 0.7789]], "relaxed_in": "r²SCAN", "starting_structure": "a measured one from the Crystallography Open Database"}, "values": {"largest_r_pm_per_V": null, "largest_n3r_pm_per_V": null, "largest_n3r_over_the_permittivity_along_the_field_pm_per_V": null, "largest_electrons_part_pm_per_V": 1.1, "refractive_indices_for_light_polarised": {"at θ = 25° from z and φ = 180° from x": 1.973, "along b": 2.004, "at θ = 65° from z and φ = 0° from x": 2.02}}, "ground_state": {"method": "r²SCAN", "program": "dft", "energy_above_hull_meV_per_atom": 3, "magnetic_order": "none"}, "notes_on_the_results": {"notes": ["No r is given. A vibration at Γ is imaginary, at 46i cm⁻¹, so in r²SCAN the crystal would distort, unless zero-point motion or heat holds it. The ions' response is given only at a minimum. That vibration's kinetic energy is 61% O and 30% Cd. Moving the atoms along the vibration at 46i cm⁻¹ would lower the space group to P1.", "The remaining notes are on the crystal's structure and ground state.", "Without spin–orbit coupling, a wide gap in r²SCAN of an oxide of Bi is typically within about 10% of the measured edge of absorption."]}, "run_times": {"this_property": ["r²SCAN DFPT Raman tensors and χ⁽²⁾ with their ground state (18 atoms, 20 k-points, 54-point k-mesh for the density and further k-points of its own for the field's response): 2.8 min on 16 vCPUs (Intel Xeon).", "r²SCAN DFPT Γ-point phonons, permittivity and Born charges with their ground state (18 atoms, 48 k-points, further k-points of its own for the field's response): 41 s on 16 vCPUs (AMD EPYC).", "Together these used 56 vCPU-minutes."]}}